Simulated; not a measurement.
{"formula": "VMn5Ga2", "space_group": "I4/mmm", "property": "orbital make-up of the electronic states", "method": {"name": "r²SCAN, with Löwdin's projections of the states", "program": "our DFT code", "known_error": "In our tests on 61 crystals, our DFT code and VASP agreed within 0.05 eV on a centre and 1 point on a share nine times in ten, but another choice of orbitals often changes a share by 10 to 60% of itself, and typically moves a centre by 0.1 eV, or by 0.3 for an early metal's d and 0.7 for a metal's p."}, "notes": ["Our DFT code projects the states on free atoms' orbitals, made orthogonal by Löwdin's method, and our own script averages over energy, so counts and shares are approximate.", "A shell's centre is the mean energy of the middle 80% of its filled states, over all its element's atoms, and its marks are the means around their 10% and 90% points. Its count includes its share of the bonds, so a formally empty shell has one too.", "Energies are from the Fermi level, and states are counted down to −12 eV, or −17 for V 3d, Ga 4s and Ga 4p. A shell may have gaps between its marks, so its centre is a mean and needn't be a level. Weight in a distant band can pull a mark far out, and the centre too.", "Densities of states are of both spins, and are converged to about 5%, except beside narrow peaks and in dips. Those at the Fermi level are averaged over about 0.1 eV, so beside a steep edge they take in its tail.", "The rest of the states lies in shells that aren't named, such as most elements' outer s, or in no orbital, as between the atoms. Most metals' empty p shells aren't projected on, so their neighbours' counts and shares take in part of that weight.", "The remaining notes are on the crystal's structure and ground state.", "r²SCAN can give a metal moments that are too large, or that the real one lacks, and can choose the wrong order.", "r²SCAN's large moments on Mn made several metals' volumes over 5% too large in our tests."], "values": {"filled_shells": {"V 3d": {"electrons_per_atom": 4.0, "centre_eV": -2.05, "lower_mark_eV": -4.1, "upper_mark_eV": -0.9}, "Mn 3d": {"electrons_per_atom": 5.6, "centre_eV": -3.24, "lower_mark_eV": -4.5, "upper_mark_eV": -1.2}, "Ga 4s": {"electrons_per_atom": 1.3, "centre_eV": -7.24, "lower_mark_eV": -9.8, "upper_mark_eV": -2.6}, "Ga 4p": {"electrons_per_atom": 2.8, "centre_eV": -3.67, "lower_mark_eV": -7.5, "upper_mark_eV": -0.9}}, "states_at_the_fermi_level_per_eV_per_atom": 0.48, "mean_states_per_eV_per_atom_in_ranges_from_the_fermi_level": {"−1.5 to 0 eV": 0.53, "−0.3 to 0 eV": 0.46, "0 to 0.3 eV": 0.64, "0 to 1.5 eV": 1.0}, "shares_at_the_fermi_level_percent": {"Mn 3d": 62, "Ga 4p": 11, "V 3d": 11, "Ga 4s": 3, "the rest": 13}, "states_at_the_fermi_level_per_eV_per_atom_of_its_element": {"V 3d": 0.42, "Mn 3d": 0.48, "Ga 4s": 0.053, "Ga 4p": 0.22}}, "structure": {"cell": {"a": 4.401, "c": 11.83}, "sites": [["V", "2a", 0, 0, 0], ["Mn", "2b", 0, 0, 0.5], ["Mn", "8g", 0, 0.5, 0.1227], ["Ga", "4e", 0, 0, 0.2484]], "relaxed_in": "r²SCAN", "starting_structure": "a calculated one from the Alexandria database"}, "ground_state": {"method": "r²SCAN", "program": "our DFT code", "energy_above_hull_meV_per_atom": 52, "magnetic_order": "ferrimagnetic"}, "notes_on_the_results": {"notes": ["Within 1.5 eV of the Fermi level the density of states, per eV and atom and averaged over about 0.1 eV, is highest (1.57) at +1.40 eV. Within 1.5 eV of the Fermi level it is lowest (0.43) at −0.80 eV."]}, "run_times": {"this_property": ["Our DFT code, r²SCAN single point with density of states (8 atoms, 9×9×9 k-mesh, 16×16×16 k-mesh for the density of states, spin-polarised): 44 s on 16 vCPUs (AMD EPYC)."]}}